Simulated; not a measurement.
{"formula": "Ba4SrO5", "space_group": "I4/m", "property": "phonon spectrum", "method": {"name": "harmonic phonons by finite displacements in r²SCAN", "program": "The DFT code for the forces and phonopy 4.13 for the interpolation, with our own scripts for the force constants and sums", "known_error": "In our tests of r²SCAN on insulators without moments, the highest optical frequency at Γ, without any longitudinal shift, was typically 1.3% from the measured one (91 crystals) and the entropy at 298 K 1.2% (62), with nine in ten within about 6 and 4%, but one soft polar mode was 30% too low."}, "notes": ["The force constants are from frozen waves at 4 distinct wavevectors, on a superlattice that is at least 10 Å across.", "The LO–TO splitting is from Born charges and ε∞ found by perturbation theory with r²SCAN.", "The optical frequencies at Γ are without the shift of the longitudinal modes.", "The sums over the modes are given whether or not the crystal survives to each temperature, and leave out anharmonicity and thermal expansion.", "An instability between the calculated wavevectors could be missed, as could a weak one to a uniform strain.", "The Debye temperature is that of a Debye spectrum with the same mean frequency, and can lie far from the usual one, which rests on the sound waves.", "The dispersion's lines are in the reciprocal axes of the conventional cell, and run from Γ up to the wave that doubles the primitive cell. A point with * is interpolated, which is least sure for the lowest branches, and can make a real mode imaginary. At ζ = 0 the longitudinal modes have their shift for that direction.", "Wavevectors q are in the reciprocal axes of the conventional cell. After ≡ comes the shortest equivalent one.", "The remaining notes are on the crystal's structure and ground state.", "The gap in r²SCAN is typically 20 to 30% too narrow, by our tests."], "structure": {"cell": {"a": 8.648, "c": 5.472}, "sites": [["Ba", "8h", 0.2024, 0.3985, 0], ["Sr", "2a", 0, 0, 0], ["O", "2b", 0, 0, 0.5], ["O", "8h", 0.0953, 0.7137, 0]], "relaxed_in": "r²SCAN", "starting_structure": "a calculated one from the Alexandria database"}, "values": {"has_imaginary_modes": false, "highest_frequency_cm-1": 421, "optical_frequencies_at_gamma_cm-1": [71, 84, 84, 86, 86, 101, 106, 106, 124, 126, 126, 127, 129, 152, 152, 182, 182, 187, 187, 198, 208, 231, 231, 292, 298, 309, 309], "highest_longitudinal_frequency_at_gamma_cm-1": 421, "frequencies_at_zone_boundary_cm-1": {"q = (1/2, 1/2, 0)": [50, 57, 58, 62, 80, 81, 83, 90, 92, 110, 110, 120, 123, 138, 140, 146, 158, 163, 173, 175, 186, 190, 195, 210, 220, 226, 290, 302, 375, 404], "q = (1/2, 0, 1/2)": [57, 62, 65, 68, 71, 77, 77, 92, 102, 115, 128, 135, 140, 155, 163, 166, 173, 182, 196, 204, 211, 225, 229, 233, 236, 324, 335, 368, 385, 400], "q = (0, 0, 1) ≡ (1, 0, 0)": [61, 69, 72, 75, 75, 75, 75, 80, 92, 92, 113, 121, 124, 136, 136, 148, 153, 153, 172, 176, 178, 178, 191, 204, 204, 222, 327, 336, 353, 353]}, "dispersion_cm-1": {"(ζ, 0, 0)": {"ζ = 0": [0, 0, 0, 71, 84, 85, 86, 93, 101, 106, 106, 124, 125, 127, 129, 148, 152, 182, 183, 187, 187, 198, 208, 224, 231, 292, 298, 305, 309, 421], "ζ = 1/2*": [42, 44, 63, 75, 76, 79, 83, 88, 98, 98, 111, 113, 127, 136, 139, 144, 153, 167, 168, 177, 186, 192, 205, 213, 218, 259, 262, 301, 365, 411], "ζ = 1": [61, 69, 72, 75, 75, 75, 75, 80, 92, 92, 113, 121, 124, 136, 136, 148, 153, 153, 172, 176, 178, 178, 191, 204, 204, 222, 327, 336, 353, 353]}, "(ζ, ζ, 0)": {"ζ = 0": [0, 0, 0, 71, 84, 85, 86, 93, 101, 106, 106, 124, 125, 127, 129, 148, 152, 182, 183, 187, 187, 198, 208, 224, 231, 292, 298, 305, 309, 421], "ζ = 1/4*": [33, 33, 60, 70, 74, 78, 86, 91, 99, 101, 116, 118, 128, 132, 142, 145, 154, 169, 179, 181, 190, 192, 214, 216, 216, 241, 283, 318, 350, 414], "ζ = 1/2": [50, 57, 58, 62, 80, 81, 83, 90, 92, 110, 110, 120, 123, 138, 140, 146, 158, 163, 173, 175, 186, 190, 195, 210, 220, 226, 290, 302, 375, 404]}, "(0, 0, ζ)": {"ζ = 0": [0, 0, 0, 84, 85, 86, 86, 97, 101, 106, 106, 125, 125, 127, 129, 152, 152, 182, 183, 187, 187, 188, 198, 231, 231, 292, 298, 309, 309, 420], "ζ = 1/2*": [59, 59, 66, 70, 70, 70, 82, 86, 103, 103, 111, 145, 157, 159, 159, 169, 169, 173, 194, 206, 224, 224, 229, 234, 234, 337, 361, 373, 373, 373], "ζ = 1": [61, 69, 72, 75, 75, 75, 75, 80, 92, 92, 113, 121, 124, 136, 136, 148, 153, 153, 172, 176, 178, 178, 191, 204, 204, 222, 327, 336, 353, 353]}}, "density_of_states": {"bin_width_cm-1": 25, "percent_of_modes": [0, 2, 13, 14, 8, 10, 10, 10, 10, 5, 1, 2, 2, 3, 3, 3, 2]}, "mean_frequency_cm-1": 170, "mean_frequency_by_element_cm-1": {"Ba": 96, "Sr": 126, "O": 238}, "debye_temperature_of_the_mean_frequency_K": 326, "widest_gap_cm-1": 0, "zero_point_energy_meV_per_atom": 31.6, "vibrational_free_energy_meV_per_atom": {"50 K": 31, "100 K": 27, "200 K": 6, "298 K": -25, "600 K": -162, "1000 K": -404}, "vibrational_entropy_J_per_K_mol_atoms": {"50 K": 4.2, "100 K": 12.5, "200 K": 25.7, "298 K": 34.7, "600 K": 51.5, "1000 K": 64.1}, "isochoric_heat_capacity_J_per_K_mol_atoms": {"50 K": 8.0, "100 K": 15.8, "200 K": 21.6, "298 K": 23.3, "600 K": 24.5, "1000 K": 24.8}, "isochoric_specific_heat_at_298_K_J_per_g_K": 0.325, "mean_on_site_force_constant_N_per_m": {"Ba": 89, "Sr": 96, "O": 59}, "rms_displacement_along_one_axis_at_298_K_Å": {"Ba": 0.096, "Sr": 0.096, "O": 0.114}, "rms_displacement_along_one_axis_at_0_K_Å": {"Ba": 0.039, "Sr": 0.043, "O": 0.071}, "rms_displacement_by_axis_at_298_K_Å": {"Ba": {"c": 0.093, "perpendicular to c": 0.097}, "Sr": {"c": 0.11, "perpendicular to c": 0.087}, "O": {"c": 0.119, "perpendicular to c": 0.111}}}, "ground_state": {"method": "r²SCAN", "program": "dft", "energy_above_hull_meV_per_atom": 15, "magnetic_order": "none"}, "notes_on_the_results": {"notes": ["The zone's boundary is listed only where a wave doubles the cell. The softest mode there has 99% of its kinetic energy on Ba, and moves the atoms mostly perpendicular to c. Ba moves furthest.", "The spectrum has no gap wider than 6 cm⁻¹."]}, "run_times": {"this_property": ["r²SCAN single point, 13 runs (10 atoms, 128 k-points): 22 to 31 s each on 4 vCPUs (AMD EPYC), summing to 5.6 min.", "r²SCAN single point, 33 runs (20 atoms, 64 k-points): 12 to 22 s each on 16 vCPUs (AMD EPYC), summing to 8.9 min.", "r²SCAN DFPT permittivity and Born charges with their ground state (10 atoms, 96 k-points, further k-points of its own for the field's response): 9 s on 16 vCPUs (AMD EPYC).", "phonopy, phonon spectrum and thermal properties from given force constants (10 atoms): 4 s on 4 vCPUs (Intel Xeon).", "phonopy, phonon density of states from given force constants (10 atoms): 2 s on 4 vCPUs (Intel Xeon).", "phonopy, phonon dispersion from given force constants (10 atoms): 2 s on 4 vCPUs (Intel Xeon).", "Together these used 2.8 vCPU-hours."]}}